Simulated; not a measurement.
{"subject": "Diffusion of Nb in place of Ti, with one Ti vacancy, along the (113) twin boundary of TiSi2 (C54)", "series": ["Vacancies, alone or with a guest, diffusing along the (113) twin boundary of TiSi2 (C54), in which the moving element changes", "Diffusion of Nb in place of Ti, with one Ti vacancy, along grain boundaries of TiSi2 (C54), in which the boundary changes"], "method": "Plane-wave PAW r²SCAN, at a cutoff of 360 eV, with no spin–orbit coupling, zero-point energy, tunnelling or entropy. The periodic cell has 144 sites and one defect, 8.3 Å from its images. Its size is fixed, as are the atoms at its second boundary, 14.3 Å away. The perfect crystal's cell has 96 sites, and meshes that are about as dense. A learned potential proposed the defect's forms and the hops between them, some of several atoms at once, within about 4.5 Å of the boundary. An optimiser of ours then relaxed on r²SCAN's forces the forms that might be lowest, and the forms and saddles of the lowest routes, aiming at 0.03 eV/Å, on 5 k-points and with a Gaussian smearing of 0.25 eV. Those runs had no spin. It passed by those of the host's hops that the potential, corrected by the case's DFT results, put about 0.3 eV or more under their route's top. For some lesser hop it found only a path that stays under the route's top, and no saddle. Hops in which atoms pass from site to site in a ring round the cell, or that take an antisite about half its width from the rest of the defect, were left out. Each relaxed hop was traced from end to end, in steps that move no atom by more than about 1 Å, so a short one may have no points but its ends and its top. No frequencies were calculated. Each energy is a single point on 28 k-points, with a search for lower electronic states, extrapolated from a smearing of 0.15 eV. There the program solves a few k-points and interpolates to the rest, and the search's trials take a coarser mesh. The other methods are such single points on r²SCAN's deciding structures, on 28 k-points, scaled to their own volume of TiSi2: PBEsol (330 eV, lengths × 0.996) and RPBE (330 eV, lengths × 1.0114). Lengths, charges and moments are r²SCAN's. A route is a chain of hops that carries Nb on without end, at least partly along the named direction, and its migration barrier is its highest point over that defect's lowest form. A guest and its vacancy or extra atom travel together, within about half the cell's width, so routes on which they part are left out. Of the host's atoms only Ti was sent from site to site, so forms and routes with antisites weren't sought, though any that turned up count. They could raise or lower the barrier. Each migration barrier counts from the lowest state in its own cell, so where the boundary binds the mover it can have a higher one than the crystal and still carry more.", "known_errors": "In random cases without a gap, a second search, twice as hard and on another potential, changed the easiest direction's value by 0.03 eV on average (2% of the mean value), and by over 0.1 eV in 4 of 32, and the other direction's by 0.02 eV on average (1% of the mean value), and by over 0.1 eV in 3 of 32. In tests, mostly of metals' grain boundaries, a new search in a cell of about twice the area changed the easiest direction's value by 0.15 eV on average (8% of the mean value), and by over 0.1 eV in 7 of 12, and the other direction's by 0.13 eV on average (6% of the mean value), and by over 0.1 eV in 3 of 11. One ordered boundary or interface at 0 K isn't a real one, which is more disordered and has many routes. ", "lab_check": "Too few measurements could be compared to pass or fail our migration barriers in conducting compounds. The mean error of r²SCAN was 1.56 eV for 3 loosely measured activation energies of guests in films of TiN (205% of their size, with all of ours too high). Such measurements disagree widely, and a film may have open gaps between its grains.", "clean_boundary": {"method": "r²SCAN", "crystal": "C54", "disorientation_deg": 68.98, "energy_J_m2": 1.369, "excess_volume_A": 0.21, "roomiest_hole_radius_A": 2.13, "roomiest_hole_radius_in_the_bulk_A": 1.74, "repeat_in_coincidence_cells": 1, "found_by": "A search of 7,218 trials on interatomic potentials, ranked by the learned PET-MAD, varied the grains' slide, the boundary's number of atoms and its repeat, at the crystal's composition. r²SCAN relaxed the lowest candidates, and this is the lowest of those that ended soundly, or the simplest that ties with it. Another form lies within 3% of its energy."}, "doubts": ["At the boundary a lone Ti vacancy's lowest route passes through antisites in r²SCAN. Those weren't sought systematically beside the guest, so the guest's barrier may be too high, and its values don't compare with that vacancy's.", "Some of these results are doubtful; see the notes after them."], "in_the_perfect_crystal": [{"defect": "Nb in place of Ti, with one Ti vacancy", "searched": {"PET-MAD": {"starts": 30, "forms": 19, "paths": 95}, "r²SCAN": {"forms": 8, "paths": 1, "further_tops_looked_at": 4}}, "forms": [{"form": "A", "Nb": {"neighbours_A": {"Si": [2.57, 2.58, 2.59, 2.65, 2.73, 2.75, 2.76, 2.77, 2.78, 2.8], "Ti": [3.17, 3.18, 3.19, 3.2]}, "next_atom_beyond_those_A": 4.17, "Voronoi_volume_A3": 14.5, "from_the_nearest_Ti_site_A": 0.02, "Bader_charge_e": 0.85}, "emptiest_Ti_site_before_it_was_emptied": {"neighbours_A": {"Si": [2.55, 2.55, 2.55, 2.55, 2.74, 2.74, 2.74, 2.74, 2.78, 2.78], "Ti": [3.19, 3.19, 3.19, 3.19]}, "next_atom_beyond_those_A": 4.18, "Voronoi_volume_A3": 14.0}, "nearest_atom_to_that_site_now_A": 2.39, "Nb_to_that_A": 4.87, "over_the_lowest_form_eV": {"r²SCAN": 0.0}}, {"form": "B", "Nb": {"neighbours_A": {"Si": [2.57, 2.58, 2.58, 2.59, 2.75, 2.75, 2.76, 2.76, 2.79, 2.83], "Ti": [3.18, 3.19, 3.2, 3.21]}, "next_atom_beyond_those_A": 4.17, "Voronoi_volume_A3": 14.4, "from_the_nearest_Ti_site_A": 0.01, "Bader_charge_e": 0.85}, "emptiest_Ti_site_before_it_was_emptied": {"neighbours_A": {"Si": [2.55, 2.55, 2.55, 2.55, 2.74, 2.74, 2.74, 2.74, 2.78, 2.78], "Ti": [3.19, 3.19, 3.19, 3.19]}, "next_atom_beyond_those_A": 4.18, "Voronoi_volume_A3": 14.0}, "nearest_atom_to_that_site_now_A": 2.41, "Nb_to_that_A": 6.65, "over_the_lowest_form_eV": {"r²SCAN": 0.03}}, {"form": "C", "Nb": {"neighbours_A": {"Si": [2.56, 2.58, 2.58, 2.6, 2.74, 2.75, 2.75, 2.75, 2.75, 2.79], "Ti": [3.15, 3.17, 3.19]}, "next_atom_beyond_those_A": 4.16, "Voronoi_volume_A3": 14.4, "from_the_nearest_Ti_site_A": 0.04, "Bader_charge_e": 0.84}, "emptiest_Ti_site_before_it_was_emptied": {"neighbours_A": {"Si": [2.55, 2.55, 2.55, 2.55, 2.74, 2.74, 2.74, 2.74, 2.78, 2.78], "Ti": [3.19, 3.19, 3.19, 3.19]}, "next_atom_beyond_those_A": 4.18, "Voronoi_volume_A3": 14.0}, "nearest_atom_to_that_site_now_A": 2.41, "Nb_to_that_A": 3.23, "over_the_lowest_form_eV": {"r²SCAN": 0.03}}, {"form": "D", "Nb": {"neighbours_A": {"Si": [2.57, 2.58, 2.59, 2.59, 2.74, 2.78, 2.78, 2.78, 2.82, 2.83], "Ti": [3.17, 3.18, 3.19, 3.24]}, "next_atom_beyond_those_A": 4.15, "Voronoi_volume_A3": 14.6, "from_the_nearest_Ti_site_A": 0.04, "Bader_charge_e": 0.86}, "emptiest_Ti_site_before_it_was_emptied": {"neighbours_A": {"Si": [2.55, 2.55, 2.55, 2.55, 2.74, 2.74, 2.74, 2.74, 2.78, 2.78], "Ti": [3.19, 3.19, 3.19, 3.19]}, "next_atom_beyond_those_A": 4.18, "Voronoi_volume_A3": 14.0}, "nearest_atom_to_that_site_now_A": 2.42, "Nb_to_that_A": 4.61, "over_the_lowest_form_eV": {"r²SCAN": 0.1}}], "main_hops": [{"hop": 1, "between_forms": ["C", "C"], "atoms_that_move_A": [["Nb", 3.27]], "Nb_at_the_top": {"neighbours_A": {"Si": [2.44, 2.44, 2.5, 2.5]}, "next_atom_beyond_those_A": 3.06, "Voronoi_volume_A3": 18.2, "Bader_charge_e": 0.8, "moment_muB": 0.43}, "top_over_its_two_ends_eV": {"r²SCAN": [4.76, 4.76]}, "top_over_the_lowest_form_eV": {"r²SCAN": 4.8}}], "lowest_route_in_any_direction": {"hops_in_a_repeat": 8, "repeat_A": 4.75, "highest_hop": 1, "migration_barrier_eV": {"r²SCAN": 4.8, "PBEsol": 4.76, "RPBE": 4.49}}}], "at_the_boundary": [{"defect": "Nb in place of Ti, with one Ti vacancy", "searched": {"PET-MAD": {"starts": 126, "forms": 232, "paths": 667}, "r²SCAN": {"forms": 85, "paths": 18, "further_tops_looked_at": 28}}, "forms": [{"form": "A", "Nb": {"height_A": 4.26, "neighbours_A": {"Si": [2.56, 2.58, 2.59, 2.62, 2.73, 2.77, 2.77, 2.78, 2.78, 2.8], "Ti": [3.17, 3.18, 3.21, 3.24]}, "next_atom_beyond_those_A": 4.11, "Voronoi_volume_A3": 14.5, "from_the_nearest_Ti_site_A": 0.06, "Bader_charge_e": 0.84}, "emptiest_Ti_site_before_it_was_emptied": {"height_A": 1.2, "neighbours_A": {"Si": [2.51, 2.51, 2.54, 2.63, 2.64, 2.65, 2.68, 2.86]}, "next_atom_beyond_those_A": 3.15, "Voronoi_volume_A3": 15.1}, "nearest_atom_to_that_site_now_A": 1.77, "Nb_to_that_A": 5.92, "over_the_lowest_form_eV": {"r²SCAN": 0.0}}, {"form": "B", "Nb": {"height_A": 3.65, "neighbours_A": {"Si": [2.58, 2.59, 2.6, 2.7, 2.7, 2.71, 2.76, 2.77, 2.8, 2.84], "Ti": [3.15, 3.18, 3.23, 3.24]}, "next_atom_beyond_those_A": 3.98, "Voronoi_volume_A3": 14.6, "from_the_nearest_Ti_site_A": 0.05, "Bader_charge_e": 0.85}, "emptiest_Ti_site_before_it_was_emptied": {"height_A": 1.2, "neighbours_A": {"Si": [2.51, 2.51, 2.54, 2.63, 2.64, 2.65, 2.68, 2.86]}, "next_atom_beyond_those_A": 3.15, "Voronoi_volume_A3": 15.1}, "nearest_atom_to_that_site_now_A": 1.77, "Nb_to_that_A": 5.39, "over_the_lowest_form_eV": {"r²SCAN": 0.02}}, {"form": "C", "Nb": {"height_A": 2.93, "neighbours_A": {"Si": [2.49, 2.57, 2.6, 2.64, 2.69, 2.73, 2.74, 2.75, 2.76, 2.81], "Ti": [3.17, 3.19, 3.22]}, "next_atom_beyond_those_A": 4.1, "Voronoi_volume_A3": 14.3, "from_the_nearest_Ti_site_A": 0.07, "Bader_charge_e": 0.82}, "emptiest_Ti_site_before_it_was_emptied": {"height_A": 1.2, "neighbours_A": {"Si": [2.51, 2.51, 2.54, 2.63, 2.64, 2.65, 2.68, 2.86]}, "next_atom_beyond_those_A": 3.15, "Voronoi_volume_A3": 15.1}, "nearest_atom_to_that_site_now_A": 1.7, "Nb_to_that_A": 3.24, "host_atoms_well_off_their_sites": 1, "over_the_lowest_form_eV": {"r²SCAN": 0.05}}, {"form": "D", "Nb": {"height_A": 1.15, "neighbours_A": {"Si": [2.55, 2.57, 2.59, 2.62, 2.65, 2.67, 2.75, 2.82]}, "next_atom_beyond_those_A": 3.2, "Voronoi_volume_A3": 16.0, "from_the_nearest_Ti_site_A": 0.09, "Bader_charge_e": 0.81}, "emptiest_Ti_site_before_it_was_emptied": {"height_A": 1.96, "neighbours_A": {"Si": [2.47, 2.54, 2.59, 2.59, 2.62, 2.71, 2.73, 2.79, 2.8, 2.91], "Ti": [3.12, 3.13, 3.23]}, "next_atom_beyond_those_A": 4.03, "Voronoi_volume_A3": 14.3}, "nearest_atom_to_that_site_now_A": 1.43, "Nb_to_that_A": 4.16, "host_atoms_well_off_their_sites": 3, "over_the_lowest_form_eV": {"r²SCAN": 1.06}}, {"form": "E", "Nb": {"height_A": 0.65, "neighbours_A": {"Si": [2.53, 2.58, 2.59, 2.59, 2.64, 2.71, 2.77]}, "next_atom_beyond_those_A": 3.19, "Voronoi_volume_A3": 16.4, "from_the_nearest_Ti_site_A": 2.3, "Bader_charge_e": 0.86}, "emptiest_Ti_site_before_it_was_emptied": {"height_A": 1.2, "neighbours_A": {"Si": [2.51, 2.51, 2.54, 2.63, 2.64, 2.65, 2.68, 2.86]}, "next_atom_beyond_those_A": 3.15, "Voronoi_volume_A3": 15.1}, "nearest_atom_to_that_site_now_A": 1.57, "Nb_to_that_A": 2.56, "host_atoms_well_off_their_sites": 3, "over_the_lowest_form_eV": {"r²SCAN": 1.97}}], "main_hops": [{"hop": 1, "between_forms": ["one that isn't listed", "one that isn't listed"], "atoms_that_move_A": [["Ti", 3.43]], "Ti_at_the_top": {"height_A": 0.28, "neighbours_A": {"Si": [2.41, 2.45, 2.49, 2.5]}, "next_atom_beyond_those_A": 2.8, "Voronoi_volume_A3": 18.6, "Bader_charge_e": 1.19}, "top_over_the_lowest_form_eV": {"r²SCAN": 3.23}}, {"hop": 2, "between_forms": ["one that isn't listed", "E"], "atoms_that_move_A": [["Nb", 2.21], ["Si", 1.52], ["Si", 1.38]], "Nb_at_the_top": {"height_A": 1.58, "neighbours_A": {"Si": [2.53, 2.54, 2.62, 2.65, 2.71, 2.72, 2.99, 3.02], "Ti": [2.74]}, "next_atom_beyond_those_A": 3.23, "Voronoi_volume_A3": 16.5, "Bader_charge_e": 0.86}, "top_over_the_lowest_form_eV": {"r²SCAN": 3.26}}, {"hop": 3, "between_forms": ["E", "D"], "atoms_that_move_A": [["Nb", 2.5], ["Si", 1.77], ["Si", 1.46], ["Si", 1.32], ["Si", 1.23], ["Si", 1.12]], "Nb_at_the_top": {"height_A": 0.32, "neighbours_A": {"Si": [2.48, 2.53, 2.58, 2.59, 2.65, 2.7]}, "next_atom_beyond_those_A": 3.29, "Voronoi_volume_A3": 18.0, "Bader_charge_e": 0.9}, "top_over_its_two_ends_eV": {"r²SCAN": [1.35, 2.26]}, "top_over_the_lowest_form_eV": {"r²SCAN": 3.32}}], "lowest_route_along_[1-10]": {"highest_hop": 3, "migration_barrier_eV": {"r²SCAN": 3.32, "PBEsol": 3.61, "RPBE": 3.23}}, "lowest_route_along_the_normal_to_[1-10]": {"highest_hop": 3, "migration_barrier_eV": {"r²SCAN": 3.32, "PBEsol": 3.61, "RPBE": 3.23}}}], "result": {"in the perfect crystal": {"migration_barrier_eV": {"r²SCAN": 4.8, "PBEsol": 4.76, "RPBE": 4.49}}, "along [1-10]": {"migration_barrier_eV": {"r²SCAN": 3.32, "PBEsol": 3.61, "RPBE": 3.23}}, "along the normal to [1-10]": {"migration_barrier_eV": {"r²SCAN": 3.32, "PBEsol": 3.61, "RPBE": 3.23}}, "segregation_energy_eV_negative_if_bound": {"r²SCAN": -1.54, "PBEsol": -1.55, "RPBE": -1.39}, "easiest_top_over_the_lowest_state_in_the_perfect_crystal_eV": {"r²SCAN": 1.78, "PBEsol": 2.05, "RPBE": 1.84}, "easiest_direction_less_the_perfect_crystal_eV": {"r²SCAN": -1.48, "PBEsol": -1.15, "RPBE": -1.26}, "agreement": "The methods agree on the sign. In r²SCAN, PBEsol and RPBE the migration barrier is lower along the boundary. They span 0.33 eV, or 22% of the largest.", "with_the_segregation_energy_counted": {"about": "That difference plus the segregation energy is the change in the activation energy of the flux that this defect carries, while it's dilute and in equilibrium with the perfect crystal. A strongly bound one soon fills its sites, and then gains less. Another defect may carry more.", "easiest_direction_less_the_perfect_crystal_eV": {"r²SCAN": -3.02, "PBEsol": -2.7, "RPBE": -2.65}, "agreement": "The methods agree on the sign. In r²SCAN, PBEsol and RPBE that flux has a lower activation energy along the boundary. They span 0.37 eV, or 12% of the largest."}, "log10_rates": {"about": "The common logarithm of (kT/h) exp(−E/kT), per second, with that migration barrier as E. The prefactor is assumed, and entropies and correlation are left out, so it may be off by a few powers of ten. It's for a defect that is already there.", "at_100_C": {"easiest direction": {"r²SCAN": -31.9, "PBEsol": -35.9, "RPBE": -30.7, "spread": 5.2}, "perfect crystal": {"r²SCAN": -51.9, "PBEsol": -51.4, "RPBE": -47.8, "spread": 4.1}}, "at_400_C": {"easiest direction": {"r²SCAN": -11.7, "PBEsol": -13.9, "RPBE": -11.0, "spread": 2.9}, "perfect crystal": {"r²SCAN": -22.8, "PBEsol": -22.5, "RPBE": -20.5, "spread": 2.3}}}}, "structures": {"of": "Nb in place of Ti, with one Ti vacancy, at the boundary, relaxed in r²SCAN", "cell_A": [[9.5151, 0.0, 0.0], [3.6002, 7.5218, 0.0], [0.0, 0.0, 28.5201]], "boundary_at_z_A": 14.26, "symbols": "Si Si Si Si Si Si Si Si Si Si Si Si Ti Ti Ti Ti Ti Ti Ti Ti Si Si Si Si Si Si Si Si Si Si Si Si Si Si Si Si Si Si Si Si Si Si Si Si Si Si Si Si Si Si Si Si Si Si Si Si Si Si Si Si Si Si Si Si Si Si Si Si Si Si Si Si Si Si Si Si Si Si Si Si Si Si Si Si Si Si Si Si Si Si Si Si Si Si Si Si Si Si Si Si Si Si Si Si Ti Ti Ti Ti Ti Ti Ti Ti Ti Ti Ti Ti Ti Ti Ti Ti Ti Ti Ti Ti Ti Ti Ti Ti Ti Ti Ti Ti Ti Ti Ti Ti Ti Ti Ti Ti Ti Ti Nb", "lowest_form_A": [[0.09, 6.03, 0.62], [2.33, 2.71, 0.8], [2.41, 7.12, 0.99], [1.09, 3.11, 26.73], [-0.12, 5.99, 26.88], [1.19, 0.91, 28.02], [4.85, 6.03, 0.62], [7.09, 2.71, 0.8], [7.17, 7.12, 0.99], [5.85, 3.11, 26.73], [4.64, 5.99, 26.88], [5.94, 0.91, 28.02], [-0.02, 3.61, 1.32], [1.09, 0.76, 1.96], [3.6, 1.86, 27.32], [2.4, 4.92, 28.02], [4.74, 3.61, 1.32], [5.85, 0.76, 1.96], [8.36, 1.86, 27.32], [7.16, 4.92, 28.02], [2.35, 4.87, 2.14], [3.52, 1.9, 2.77], [0.04, 5.92, 3.02], [1.17, 3.07, 3.52], [1.14, 0.71, 4.5], [1.18, 5.32, 5.14], [3.59, 1.81, 5.28], [3.61, 6.43, 5.86], [3.55, 4.12, 6.87], [-0.04, 1.2, 7.44], [1.24, 5.22, 7.64], [2.42, 2.31, 8.19], [2.37, -0.01, 9.21], [2.35, 4.63, 9.84], [0.05, 1.11, 9.95], [0.06, 5.75, 10.62], [0.07, 3.45, 11.54], [1.24, 0.48, 12.11], [2.57, 4.41, 12.5], [3.81, 1.52, 12.62], [2.42, 6.64, 13.73], [3.48, 1.51, 14.86], [1.13, 4.89, 14.87], [1.21, 0.31, 15.2], [1.25, 2.65, 16.32], [0.05, 5.65, 16.95], [3.53, 1.62, 17.24], [2.38, 4.49, 17.71], [2.44, 6.82, 18.72], [2.41, 2.21, 19.36], [-0.03, 5.76, 19.5], [-0.03, 1.09, 20.09], [0.05, 3.41, 21.12], [3.63, 6.32, 21.67], [2.35, 2.32, 21.87], [1.18, 5.22, 22.42], [1.25, 7.52, 23.43], [1.23, 2.9, 24.06], [3.56, 6.44, 24.19], [3.54, 1.8, 24.78], [3.61, 4.06, 25.82], [2.39, 7.06, 26.36], [7.11, 4.87, 2.14], [8.28, 1.89, 2.77], [4.8, 5.92, 3.02], [5.93, 3.07, 3.52], [5.89, 0.72, 4.5], [5.94, 5.32, 5.14], [8.35, 1.81, 5.28], [8.37, 6.43, 5.86], [8.31, 4.12, 6.86], [4.71, 1.2, 7.45], [6.0, 5.21, 7.64], [7.18, 2.3, 8.2], [7.08, -0.0, 9.2], [7.17, 4.6, 9.82], [4.81, 1.06, 9.97], [4.83, 5.72, 10.53], [4.74, 3.47, 11.59], [5.98, 0.21, 12.26], [7.14, 4.42, 12.4], [8.51, 1.56, 12.62], [8.01, 6.2, 13.83], [8.32, 1.5, 14.86], [6.02, 4.82, 15.05], [5.88, 0.42, 15.24], [5.96, 2.67, 16.36], [4.77, 5.64, 16.99], [8.24, 1.58, 17.24], [7.13, 4.49, 17.72], [7.19, 6.82, 18.72], [7.14, 2.21, 19.37], [4.74, 5.73, 19.5], [4.73, 1.11, 20.09], [4.79, 3.42, 21.09], [8.38, 6.32, 21.67], [7.11, 2.32, 21.87], [5.93, 5.22, 22.42], [6.01, 7.52, 23.43], [5.98, 2.9, 24.06], [8.32, 6.44, 24.2], [8.3, 1.8, 24.77], [8.37, 4.06, 25.82], [7.15, 7.06, 26.36], [2.39, 7.05, 3.68], [3.54, 4.16, 4.32], [1.19, 2.95, 6.06], [2.36, 0.05, 6.65], [3.59, 6.37, 8.41], [0.02, 3.46, 9.0], [2.41, 2.27, 10.72], [2.46, 6.84, 11.3], [1.22, 2.59, 13.74], [3.55, 3.96, 15.49], [2.45, 6.76, 16.17], [1.18, 0.48, 17.91], [2.39, 4.58, 20.28], [1.22, 7.48, 20.88], [0.0, 1.16, 22.63], [3.58, 4.07, 23.25], [1.23, 5.26, 24.96], [1.19, 0.7, 25.58], [7.15, 7.05, 3.68], [8.29, 4.16, 4.32], [5.95, 2.95, 6.06], [7.12, 0.06, 6.64], [8.36, 6.36, 8.41], [4.77, 3.45, 9.02], [7.11, 2.24, 10.75], [7.17, 6.81, 11.39], [4.81, 5.71, 13.09], [6.01, 2.58, 13.73], [8.36, 3.92, 15.55], [7.19, 6.79, 16.17], [5.92, 0.48, 17.91], [4.79, 3.38, 18.55], [7.15, 4.58, 20.28], [5.98, 7.48, 20.88], [4.76, 1.16, 22.64], [8.34, 4.08, 23.25], [5.99, 5.26, 24.96], [5.95, 0.7, 25.58], [0.03, 3.37, 18.52]], "top_of_the_easiest_route_A": [[0.09, 6.03, 0.62], [2.33, 2.71, 0.8], [2.41, 7.12, 0.99], [1.09, 3.11, 26.73], [-0.12, 5.99, 26.88], [1.19, 0.91, 28.02], [4.85, 6.03, 0.62], [7.09, 2.71, 0.8], [7.17, 7.12, 0.99], [5.85, 3.11, 26.73], [4.64, 5.99, 26.88], [5.94, 0.91, 28.02], [-0.02, 3.61, 1.32], [1.09, 0.76, 1.96], [3.6, 1.86, 27.32], [2.4, 4.92, 28.02], [4.74, 3.61, 1.32], [5.85, 0.76, 1.96], [8.36, 1.86, 27.32], [7.16, 4.92, 28.02], [2.36, 4.87, 2.13], [3.53, 1.91, 2.77], [0.04, 5.94, 3.02], [1.17, 3.09, 3.51], [1.15, 0.74, 4.5], [1.18, 5.35, 5.12], [3.59, 1.84, 5.27], [3.61, 6.47, 5.85], [3.56, 4.16, 6.86], [-0.03, 1.25, 7.44], [1.23, 5.27, 7.6], [2.44, 2.36, 8.18], [2.36, 0.06, 9.21], [2.35, 4.67, 9.73], [0.06, 1.16, 9.97], [0.07, 5.78, 10.65], [0.15, 3.46, 11.44], [1.07, 0.68, 12.24], [2.72, 4.34, 12.06], [3.56, 1.86, 13.03], [2.31, 5.8, 13.78], [1.54, 0.6, 14.86], [1.14, 4.76, 15.46], [-0.08, -0.84, 15.66], [1.25, 2.48, 16.33], [-0.19, 5.54, 17.14], [3.46, 1.59, 17.2], [2.35, 4.38, 17.72], [2.37, 6.75, 18.66], [2.39, 2.13, 19.39], [-0.0, 5.63, 19.58], [-0.05, 1.01, 20.08], [0.04, 3.34, 21.1], [3.61, 6.27, 21.69], [2.34, 2.27, 21.88], [1.17, 5.17, 22.42], [1.26, 7.48, 23.44], [1.22, 2.88, 24.06], [3.56, 6.41, 24.21], [3.53, 1.79, 24.78], [3.61, 4.05, 25.83], [2.39, 7.05, 26.37], [7.11, 4.87, 2.13], [8.28, 1.91, 2.77], [4.8, 5.94, 3.02], [5.93, 3.09, 3.52], [5.91, 0.74, 4.5], [5.94, 5.35, 5.14], [8.36, 1.84, 5.28], [8.37, 6.46, 5.86], [8.31, 4.16, 6.85], [4.73, 1.24, 7.42], [6.02, 5.27, 7.63], [7.19, 2.35, 8.21], [7.14, 0.03, 9.22], [7.16, 4.68, 9.8], [4.79, 1.16, 9.91], [4.85, 5.78, 10.52], [4.87, 3.4, 11.55], [6.0, 0.57, 11.93], [7.11, 4.56, 12.36], [8.45, 2.33, 13.11], [6.87, 6.86, 13.85], [7.38, 0.83, 15.26], [6.08, 4.82, 14.96], [4.77, 1.06, 15.27], [5.99, 2.73, 16.43], [4.99, 5.42, 17.09], [8.34, 1.37, 17.33], [7.2, 4.38, 17.78], [7.2, 6.75, 18.81], [7.16, 2.13, 19.37], [4.69, 5.68, 19.52], [4.72, 1.05, 20.1], [4.79, 3.36, 21.12], [8.36, 6.28, 21.7], [7.11, 2.27, 21.88], [5.91, 5.18, 22.44], [6.01, 7.49, 23.44], [5.98, 2.88, 24.06], [8.32, 6.41, 24.2], [8.29, 1.78, 24.78], [8.37, 4.05, 25.82], [7.14, 7.05, 26.37], [2.4, 7.07, 3.67], [3.54, 4.19, 4.32], [1.2, 2.99, 6.06], [2.37, 0.1, 6.65], [3.61, 6.42, 8.4], [0.01, 3.53, 8.98], [2.43, 2.27, 10.72], [2.44, 6.91, 11.4], [1.27, 2.97, 13.73], [3.6, 3.86, 15.5], [1.23, 0.34, 17.9], [0.04, 3.26, 18.53], [2.37, 4.52, 20.27], [1.22, 7.42, 20.89], [0.0, 1.12, 22.64], [3.57, 4.04, 23.26], [1.23, 5.23, 24.97], [1.18, 0.69, 25.59], [7.15, 7.07, 3.67], [8.3, 4.19, 4.31], [5.96, 2.99, 6.06], [7.13, 0.1, 6.65], [8.39, 6.42, 8.43], [4.8, 3.52, 8.99], [7.25, 2.35, 10.77], [7.17, 6.97, 11.41], [4.72, 5.74, 13.04], [6.02, 2.64, 13.72], [8.34, 3.53, 15.52], [7.17, 6.66, 16.32], [5.9, 0.44, 17.88], [4.77, 3.3, 18.57], [7.14, 4.51, 20.32], [5.96, 7.43, 20.9], [4.76, 1.12, 22.65], [8.33, 4.04, 23.25], [5.99, 5.23, 24.97], [5.94, 0.69, 25.58], [-0.08, 6.64, 13.94]]}, "notes_on_the_results": {"doubts": ["For Nb in place of Ti, with one Ti vacancy, at the boundary: its highest hop along [1-10] moves 6 atoms at once, by 9.4 Å in all, in a cell only 8.3 Å wide, so its barrier may depend on that width.", "For Nb in place of Ti, with one Ti vacancy, at the boundary: its highest hop along the normal to [1-10] moves 6 atoms at once, by 9.4 Å in all, in a cell only 8.3 Å wide, so its barrier may depend on that width."]}, "run_times": ["search for forms and paths on the learned potential PET-MAD (143 atoms): 6,711 s on 16 vCPUs (AMD EPYC).", "force constants on the learned potential PET-MAD, from which DFT's optimiser starts, 19 runs (143 atoms): 34 to 408 s each on 8 vCPUs (AMD EPYC, AMD EPYC 9755, Intel Xeon).", "r²SCAN relaxations of forms, paths and saddles in the DFT code, 21 runs (143 atoms): 10 to 304 s each on one H100.", "search for forms and paths on the learned potential PET-MAD, 17 runs (95 to 143 atoms): 2 to 3,374 s each on 8 vCPUs (AMD EPYC, Intel Xeon).", "r²SCAN single point, with a search for lower electronic states, in the DFT code, 8 runs (143 atoms): 28 to 38 s each on one H100.", "PBEsol stresses of the perfect crystal, for its lattice, in the DFT code (6 atoms): 76 s on 16 vCPUs (AMD EPYC).", "PBEsol single point, with a search for lower electronic states, in the DFT code, 5 runs (143 to 144 atoms): 20 to 26 s each on one H100.", "RPBE stresses of the perfect crystal, for its lattice, in the DFT code (6 atoms): 59 s on 16 vCPUs (AMD EPYC).", "RPBE single point, with a search for lower electronic states, in the DFT code, 5 runs (143 to 144 atoms): 17 to 28 s each on one H100.", "r²SCAN single point, with a search for lower electronic states, in the DFT code (144 atoms): 26 s on one H200.", "r²SCAN relaxations of forms, paths and saddles in the DFT code, 5 runs (95 atoms): 292 to 492 s each on 8 vCPUs (AMD EPYC 9755).", "r²SCAN single point, with a search for lower electronic states, in the DFT code, 6 runs (95 to 96 atoms): 278 to 750 s each on 8 vCPUs (AMD EPYC, AMD EPYC 9755).", "PBEsol single point, with a search for lower electronic states, in the DFT code, 4 runs (95 to 96 atoms): 115 to 239 s each on 8 vCPUs (AMD EPYC, AMD EPYC 9755).", "RPBE single point, with a search for lower electronic states, in the DFT code, 4 runs (95 to 96 atoms): 99 to 181 s each on 8 vCPUs (AMD EPYC, AMD EPYC 9755)."]}